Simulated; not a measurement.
{"formula": "NaSbTe2", "space_group": "R-3m", "property": "effective masses", "method": {"name": "r²SCAN+rVV10 without spin–orbit coupling or phonons, as the bare bands' conductivity masses, averaged over each edge's carriers at 300 K", "program": "The DFT code and BoltzTraP2 26.3.1", "known_error": "In our tests against HSE06 with spin–orbit coupling, r²SCAN's mean masses were 8% off for the electrons of 12 semiconductors and 13% off for the holes of nine, which were mostly too light."}, "notes": ["A carrier's mass is the harmonic mean over directions.", "The distance to the next band is the least at one k-point, among the states within 0.1 eV of the edge.", "Spin–orbit coupling on its heavy atoms can change the masses markedly.", "Coordinates of k are in the reciprocal axes of the conventional cell.", "The remaining notes are on the crystal's structure and ground state.", "Without spin–orbit coupling, a narrow gap in r²SCAN+rVV10 of a compound of Sb, Te, Hg or Tl can be too wide as well as too narrow.", "With spin–orbit coupling a gap in r²SCAN+rVV10 is usually too narrow, so it needn't be nearer the real one than the gap without."], "values": {"electron_mass_mₑ": 0.18, "electron_masses_by_direction_mₑ": {"in the ab plane": 0.13, "along c": 0.86}, "electron_density_of_states_mass_mₑ": 0.23, "effective_density_of_conduction_states_at_300_K_per_cm3": 2.7e+18, "conduction_bottom_at": "zone-boundary point k = (0, 0, 1.5)", "distance_to_the_next_conduction_band_eV": 0.57, "hole_mass_mₑ": 0.63, "hole_masses_by_direction_mₑ": {"in the ab plane": 0.47, "along c": 1.8}, "hole_density_of_states_mass_mₑ": 4.8, "effective_density_of_valence_states_at_300_K_per_cm3": 2.6e+20, "valence_top_at": "near k = (0.1, 0.03, 1.22)", "distance_to_the_next_valence_band_eV": 0.6}, "structure": {"cell": {"a": 4.373, "c": 22.466}, "sites": [["Na", "3a", 0, 0, 0], ["Sb", "3b", 0, 0, 0.5], ["Te", "6c", 0, 0, 0.2452]], "relaxed_in": "r²SCAN+rVV10", "starting_structure": "a calculated one from the Materials Project"}, "ground_state": {"method": "r²SCAN+rVV10", "program": "dft", "energy_above_hull_meV_per_atom": 0, "magnetic_order": "none"}, "run_times": {"this_property": ["r²SCAN+rVV10 single point with band energies, 5 runs (4 atoms, 196 k-points): from 5 s (bands at 1 k-point) to 22 s (bands at 279 k-points) on 4 vCPUs (Intel Xeon), summing to 60 s.", "r²SCAN+rVV10 single point with band energies, 2 runs (4 atoms, 196 k-points, bands at 320 k-points): 8 to 10 s each on 16 vCPUs (Intel Xeon).", "BoltzTraP2, band interpolation and Boltzmann transport (4 atoms, 2 bands, 798 irreducible k-points): 34 s on 4 vCPUs (AMD EPYC).", "Together these used 11 vCPU-minutes."]}}